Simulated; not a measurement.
{"formula": "Sr3AlSb3", "space_group": "Pnma", "property": "relaxed structure and formation energy", "method": {"name": "r²SCAN+rVV10", "program": "dft"}, "notes": ["A learned potential took the relaxation's first steps, and DFT finished it. No distortion of lower symmetry was looked for, except any that an order of spins or orbitals brings, so the crystal may be unstable against one.", "The values with spin–orbit coupling rest on a further run, with no atom moved. All the others leave it out.", "The hull is built from a list of measured and predicted phases of these elements, in the same method. Most of those were relaxed by a learned potential and then loosely by DFT, which in a few left the potential's cell as it was.", "A label such as Sr1 counts that element's sites, in the structure's order.", "The formation energy is relative to fcc Sr (ferromagnetic in r²SCAN+rVV10, unlike the real metal; the moments lower that metal by about 8 meV per Sr atom), fcc Al and rhombohedral Sb.", "Without spin–orbit coupling, a narrow gap in r²SCAN+rVV10 of a compound of Sb, Te, Hg or Tl can be too wide as well as too narrow.", "With spin–orbit coupling a gap in r²SCAN+rVV10 is usually too narrow, so it needn't be nearer the real one than the gap without."], "caution": "Some of these results are doubtful; see the notes after them.", "values": {"formation_energy_eV_per_atom": -1.065, "energy_above_hull_meV_per_atom": 12, "cohesive_energy_eV_per_atom": 3.63, "band_gap_eV": 0.54, "gap_is_direct": true, "least_direct_gap_eV": 0.54, "density_g_per_cm3": 4.67, "volume_Å3_per_atom": 33.29, "magnetic_order": "none", "formation_energy_with_spin_orbit_eV_per_atom": -1.065, "band_gap_with_spin_orbit_eV": 0.4, "least_direct_gap_with_spin_orbit_eV": 0.4, "dimensions_of_bonding": 3, "is_polar": false, "nearest_neighbours_Å": {"Al–Sb": 2.72, "Sr–Sb": 3.23}, "neighbours": {"Sr1": "6 Sb at 3.30 to 3.52 Å and 1 Sr at 3.79 Å", "Sr2": "5 Sb (2 at 3.23 and 3 at 3.35 Å), 2 Al at 3.38 Å and 4 Sr (1 at 3.79, 2 at 4.26 and 1 at 4.27 Å) [1 more Sb at 3.99 Å]", "Sr3": "6 Sb at 3.30 to 3.68 Å, 3 Al (2 at 4.05 and 1 at 4.07 Å) and 3 Sr (2 at 4.26 and 1 at 4.28 Å)", "Al": "4 Sb (1 at 2.72, 1 at 2.74 and 2 at 2.81 Å) and 2 Sr at 3.38 Å", "Sb1": "2 Al at 2.81 Å (113° apart) and 5 Sr (1 at 3.35, 1 at 3.42 and 3 at 3.52 Å) [1 more Sr at 3.99 Å]", "Sb2 and Sb3": "1 Al at 2.72 to 2.74 Å and 6 Sr at 3.23 to 3.68 Å"}, "lowest_mixture_of_other_formulas": [{"formula": "Sr11AlSb9", "space_group": "Iba2", "share_of_atoms": 0.529, "formation_energy_eV_per_atom": -1.221, "structure_is_by_analogy": true}, {"formula": "Sr3Al2Sb4", "space_group": "C2/c", "share_of_atoms": 0.454, "formation_energy_eV_per_atom": -0.893, "structure_is_by_analogy": true}, {"formula": "Al", "share_of_atoms": 0.017}], "energy_above_that_mixture_meV_per_atom": -13}, "measured": ["Measured on Sr3AlSb3 (Cmce): band gap 0.7 eV.", "Measured on Sr6Al2Sb6 (orthorhombic, Cmce): density 4.68 g/cm³ (experimental).", "Measured on Sr6Al2Sb6 (orthorhombic, Cmce): density 4.68 g/cm³ (directly measured density).", "Measured on Sr6Al2Sb6 (orthorhombic, Cmce): density 4.58 g/cm³ (X-ray density)."], "structure": {"cell": {"a": 13.489, "b": 4.672, "c": 14.79}, "sites": [["Sr", "4c", 0.065, 0.25, 0.1085], ["Sr", "4c", 0.2727, 0.25, 0.2807], ["Sr", "4c", 0.355, 0.25, 0.9918], ["Al", "4c", 0.0675, 0.25, 0.7039], ["Sb", "4c", 0.0345, 0.25, 0.3451], ["Sb", "4c", 0.1082, 0.25, 0.8856], ["Sb", "4c", 0.2467, 0.25, 0.619]], "relaxed_in": "r²SCAN+rVV10", "before_relaxation": {"source": "a guess, made by putting other elements into another crystal's structure, and relaxing or resizing it with learned potentials", "space_group": "Pnma", "cell": {"a": 13.501, "b": 4.714, "c": 14.891}, "sites": [["Sr", "4c", 0.0652, 0.25, 0.108], ["Sr", "4c", 0.2739, 0.25, 0.2809], ["Sr", "4c", 0.3544, 0.25, 0.9933], ["Al", "4c", 0.0666, 0.25, 0.7042], ["Sb", "4c", 0.0345, 0.25, 0.345], ["Sb", "4c", 0.1075, 0.25, 0.8852], ["Sb", "4c", 0.2465, 0.25, 0.6199]]}}, "notes_on_the_results": {"notes": ["With a gap as narrow as this crystal's, r²SCAN+rVV10 can put the wrong valley lowest, as it does in Ge.", "The crystal lies 12 meV per atom above another structure of this formula, one from the Materials Project in space group Cmce. That structure has a formation energy of −1.076 eV per atom and 34.0 Å³ per atom, and is listed with 28 atoms in its primitive cell. On its own mesh of k-points, that structure's gap is 0.8 eV in r²SCAN+rVV10 (a full calculation, which looks between those k-points, may find it up to 1 eV narrower, or closed). The Materials Project or the COD lists a sample in that space group.", "The relaxed crystal is itself among the listed phases, one built by analogy with a form of Ca₃AlSb₃.", "No moments survive from a start with parallel spins.", "The band gap is direct, at Γ.", "Its band edges weren't searched for again with spin–orbit coupling, so its gap with that may be too wide."], "on_the_method": {"known_error": "On compounds with a large volume per atom in our tests, it missed measured formation enthalpies by 0.06 eV per atom and volumes by 1.7% on average. Its competing phases and elements may have used any of our builds. Put on one zero, their energies agreed within 0.13 meV per atom in nine of ten, but about one magnetic run in fifty ended in another state."}}, "run_times": {"relaxation_and_ground_state": ["The learned potential PET-MAD, first guess at the structure, which DFT may not use (28 atoms): 10 s on 4 vCPUs (Intel Xeon).", "r²SCAN+rVV10 single point, 2 runs (28 atoms): 12 s (60 k-points) and 21 s (12 k-points, spin-polarised) on 16 vCPUs.", "r²SCAN+rVV10 single point (28 atoms, 12 k-points): 22 s on 4 vCPUs (AMD EPYC).", "r²SCAN+rVV10 relaxation (28 atoms, 24 k-points, 6 steps): 21 s on 16 vCPUs (Intel Xeon).", "r²SCAN+rVV10 single point with band energies, 2 runs (28 atoms, 32 k-points): 12 s (bands at 4 k-points) and 32 s (bands at 62 k-points) on 16 vCPUs.", "r²SCAN+rVV10+SOC single point with band energies (28 atoms, 12 k-points, bands at 11 k-points): 39 s on 16 vCPUs (AMD EPYC).", "Together these used 39 vCPU-minutes."]}}